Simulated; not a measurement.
{"formula": "Ta4W3Mo", "space_group": "Pmmm", "property": "orbital make-up of the electronic states", "method": {"name": "r²SCAN, with Löwdin's projections of the states", "program": "our DFT code", "known_error": "In our tests on 61 crystals, our DFT code and VASP agreed within 0.05 eV on a centre and 1 point on a share nine times in ten, but another choice of orbitals often changes a share by 10 to 60% of itself, and typically moves a centre by 0.1 eV, or by 0.3 for an early metal's d and 0.7 for a metal's p."}, "notes": ["Our DFT code projects the states on free atoms' orbitals, made orthogonal by Löwdin's method, and our own script averages over energy, so counts and shares are approximate.", "A shell's centre is the mean energy of the middle 80% of its filled states, over all its element's atoms, and its marks are the means around their 10% and 90% points. Its count includes its share of the bonds, so a formally empty shell has one too.", "Energies are from the Fermi level, and states are counted down to −17 eV. A shell may have gaps between its marks, so its centre is a mean and needn't be a level. Weight in a distant band can pull a mark far out, and the centre too.", "Densities of states are of both spins, and are converged to about 5%, except beside narrow peaks and in dips. Those at the Fermi level are averaged over about 0.1 eV, so beside a steep edge they take in its tail.", "The rest of the states lies in shells that aren't named, such as most elements' outer s, or in no orbital, as between the atoms. Most metals' empty p shells aren't projected on, so their neighbours' counts and shares take in part of that weight.", "These states are calculated without spin–orbit coupling, which would split Ta 5d and W 5d."], "structure": {"cell": {"a": 3.231, "b": 4.558, "c": 9.11}, "sites": [["Ta", "1a", 0, 0, 0], ["Ta", "1c", 0, 0, 0.5], ["Ta", "2r", 0, 0.5, 0.2511], ["W", "1f", 0.5, 0.5, 0], ["W", "2s", 0.5, 0, 0.2493], ["Mo", "1h", 0.5, 0.5, 0.5]], "relaxed_in": "r²SCAN", "starting_structure": "a calculated one from the Alexandria database"}, "values": {"filled_shells": {"Ta 5d": {"electrons_per_atom": 4.0, "centre_eV": -2.09, "lower_mark_eV": -4.2, "upper_mark_eV": -0.5}, "W 5d": {"electrons_per_atom": 5.0, "centre_eV": -2.02, "lower_mark_eV": -4.1, "upper_mark_eV": -0.5}, "Mo 4d": {"electrons_per_atom": 5.3, "centre_eV": -1.95, "lower_mark_eV": -4.0, "upper_mark_eV": -0.5}}, "states_at_the_fermi_level_per_eV_per_atom": 0.78, "mean_states_per_eV_per_atom_in_ranges_from_the_fermi_level": {"−1.5 to 0 eV": 1.3, "−0.3 to 0 eV": 0.94, "0 to 0.3 eV": 0.54, "0 to 1.5 eV": 0.39}, "shares_at_the_fermi_level_percent": {"W 5d": 39, "Ta 5d": 33, "Mo 4d": 12, "the rest": 15}, "states_at_the_fermi_level_per_eV_per_atom_of_its_element": {"Ta 5d": 0.51, "W 5d": 0.82, "Mo 4d": 0.77}}, "ground_state": {"method": "r²SCAN", "program": "our DFT code", "energy_above_hull_meV_per_atom": 12, "magnetic_order": "none"}, "notes_on_the_results": {"notes": ["Within 1.5 eV of the Fermi level the density of states, per eV and atom and averaged over about 0.1 eV, is highest (1.73) at −0.80 eV. It stays above half of that from −2.33 to −0.08 eV, which reaches beyond those 1.5 eV. Within 1.5 eV of the Fermi level it is lowest (0.21) at +1.45 eV."]}, "run_times": {"this_property": ["Our DFT code, r²SCAN single point with density of states (8 atoms, 352 k-points, 2,400-point k-mesh for the density of states): 36 s on 16 vCPUs (AMD EPYC)."]}}